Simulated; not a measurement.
{"formula": "Cu3Ag", "space_group": "Cmcm", "property": "optical response and colour of a metal", "method": {"name": "r²SCAN", "program": "dft", "known_error": "In our tests on 21 metals, its reflectance near 633 nm missed the measured one by 4 percentage points in the median, but by 19 to 28 in copper, TiN and AuAl₂, and in an earlier test by 38 in VN."}, "notes": ["The spectrum is that of independent particles, without local fields or spin–orbit coupling. The free electrons' damping isn't calculated, but taken as 0.1 eV. The transitions between bands are smeared by 0.1 eV, and their lifetimes, which would smooth peaks and dips, are left out.", "A reflectance is a flat surface's at normal incidence, and the colour is that of its mirror reflection in daylight. They and ε are means over polarisations. The film is free-standing and has that mean ε, and the sunlight is AM1.5G. The sphere is far smaller than the wavelength, and a value for a range is a mean over photon energy.", "r²SCAN puts the filled d bands of Cu and Ag too high, so any transitions from them begin too low, in a true metal by some tenths of an eV.", "The lowest plasmon is taken as the first energy at which ε₁ rises through zero with an ε₂ under 2, or under 5 if that zero is sharp."], "caution": "The crystal's structure or ground state is in some doubt; see the notes after the results.", "values": {"unscreened_plasma_energy_of_free_electrons_eV": 8.35, "least_unscreened_plasma_energy_over_polarisations_eV": 8.04, "polarisation_of_plasmon_and_onset": "none, as they are those of the mean ε", "lowest_plasmon_eV": null, "interband_onset_eV": null, "reflectance_percent": {"450 nm": 56, "550 nm": 67, "633 nm": 76, "650 nm": 79}, "permittivity_at_633_nm": {"ε1": -11, "ε2": 6.3}, "interband_ε2": {"0.5 eV": 31, "0.75 eV": 7.2, "1 eV": 2.6, "1.25 eV": 1.2, "1.5 eV": 0.7, "2 eV": 5.8, "3 eV": 6.1, "5 eV": 5.1}, "plasmonic_quality_−ε1/ε2_at_633_nm": 1.7, "colour_CIELAB": {"L*": 86, "a*": 2, "b*": 10, "C*": 10}, "sunlight_absorbed_by_an_opaque_piece_percent": 18, "daylight_through_a_10_nm_film_percent": 44, "width_of_hyperbolic_range_eV": 0.0, "absorption_of_a_small_sphere_in_water_um2_per_um3": {"400 to 700 nm": 31, "700 to 1350 nm": 0.79}, "mean_interband_ε2_from_800_to_2500_nm": 5.6}, "structure": {"cell": {"a": 7.515, "b": 7.638, "c": 3.612}, "sites": [["Cu", "4c", 0, 0.1136, 0.25], ["Cu", "8g", 0.2415, 0.8782, 0.25], ["Ag", "4c", 0, 0.6346, 0.25]], "relaxed_in": "r²SCAN", "starting_structure": "a calculated one from the Open Quantum Materials Database"}, "ground_state": {"method": "r²SCAN", "program": "dft", "energy_above_hull_meV_per_atom": 96, "magnetic_order": "none"}, "notes_on_the_results": {"notes": ["The free electrons' plasma energy is 8.35 eV (8.4 along a, 8.0 along b and 8.6 along c). The mean ε₁ first rises through zero at 8.73 eV, but with an ε₂ of 2.2 that is too damped to count as a plasmon. With such a loss a zero counts only if its width is under a fifth of its energy, and this one's width is more than that energy. The mean ε has no plasmon up to 22 eV.", "Up to 8 eV, the mean ε₂ of the transitions between bands has local peaks of 6.5 at 2.3 eV and 6.9 at 4.3 eV. It is already over 1 at 0.3 eV, the lowest energy that is looked at, so no onset is given. But it falls under 1 higher up. Counting only energies below 5 eV, it stays there longest from 1.34 eV, and that stretch ends at 1.67 eV.", "At 633 nm, depending on the polarisation, it reflects 76% along a, 77% along b and 75% along c, a contrast of 2 points.", "Between 0.5 and 5 eV, a small sphere of it in water absorbs with its most prominent peak at 3.64 eV, where its cross-section for each volume is 64 μm² per μm³ and ε is −1.8 + 5.4i. By 5 eV that cross-section has risen further, to 100. The sphere's plasmon needs ε₁ near −3.5 and a small ε₂.", "The remaining notes are on the crystal's structure and ground state.", "Another structure of this formula, one from OQMD in space group P4/nmm, lies 38 meV per atom below the crystal."]}, "run_times": {"this_property": ["r²SCAN single point with independent-particle optics (8 atoms, 576 k-points, 144-point k-mesh for the optics, 112 bands, k·p interpolation between the k-points): 77 s on 4 vCPUs (AMD EPYC)."]}}